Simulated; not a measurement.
{"formula": "Sc2Ti2C3", "space_group": "C2/m", "property": "magnetic ground state among collinear orders", "method": {"name": "r²SCAN", "program": "dft", "known_error": "On metals with no moment on V to Ni or in an f shell in our tests, it told rightly whether a magnet has a net moment or is an antiferromagnet in 4 of 7, gave moments to 7 of 18 that have no magnetic order, and made weak magnets' moments several times too large. Its competing phases and elements may have used any of our builds. Put on one zero, their energies agreed within 0.13 meV per atom in nine of ten, but about one magnetic run in fifty ended in another state."}, "caution": "Some of these results are doubtful; see the notes after them.", "values": {"magnetic_order": "ferromagnetic", "kind_of_order_is_decided_in_this_method": false, "net_moment_μB_per_formula_unit": 0.29, "magnetisation_T": 0.037, "spin_polarisation_at_fermi_level_percent": -52}, "structure": {"cell": {"a": 10.445, "b": 3.143, "c": 5.602, "beta": 98.36}, "sites": [["Sc", "4i", 0.1317, 0, 0.3737], ["Ti", "4i", 0.3698, 0, 0.093], ["C", "2a", 0, 0, 0], ["C", "4i", 0.2456, 0, 0.7626]], "relaxed_in": "r²SCAN", "starting_structure": "a calculated one from the Alexandria database"}, "ground_state": {"method": "r²SCAN", "program": "dft", "energy_above_hull_meV_per_atom": 50}, "notes_on_the_results": {"notes": ["The polarisation is averaged over about 0.1 eV, and is negative since it favours the minority spin.", "The magnetic order is undecided, since a rougher run with opposed spins, which are slight within the atomic spheres, ended near or below parallel spins and wasn't followed up. The values are for the lowest of the other states. The moment lies between the atoms. DFT often gives a metal weak moments that the real one lacks, so this one's may not be real.", "No state is clearly lower than this one, of those found from seven collinear starts. One rougher run, whose opposed spins are slight within the atomic spheres, ended level with parallel spins, and isn't counted among the other states."]}}